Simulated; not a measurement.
{"formula": "LuNi", "space_group": "Pnma", "property": "optical response and colour of a metal", "method": {"name": "r²SCAN", "program": "dft", "known_error": "In our tests on 21 metals, its reflectance near 633 nm missed the measured one by 4 percentage points in the median, but by 19 to 28 in copper, TiN and AuAl₂, and in an earlier test by 38 in VN."}, "notes": ["The spectrum is that of independent particles, without local fields or spin–orbit coupling. The free electrons' damping isn't calculated, but taken as 0.1 eV. The transitions between bands are smeared by 0.1 eV, and their lifetimes, which would smooth peaks and dips, are left out.", "A reflectance is a flat surface's at normal incidence, and the colour is that of its mirror reflection in daylight. They and ε are means over polarisations. The film is free-standing and has that mean ε, and the sunlight is AM1.5G. The sphere is far smaller than the wavelength, and a value for a range is a mean over photon energy.", "The lowest plasmon is taken as the first energy at which ε₁ rises through zero with an ε₂ under 2, or under 5 if that zero is sharp. The strongest peak of energy loss can lie far higher. Over 8 eV ε₁ often grazes zero, so the plasmon can be many eV wide, and another zero could have counted. Its energy hasn't been tested against measurement."], "structure": {"cell": {"a": 6.919, "b": 4.011, "c": 5.31}, "sites": [["Lu", "4c", 0.1795, 0.25, 0.1317], ["Ni", "4c", 0.0361, 0.25, 0.6252]], "relaxed_in": "r²SCAN", "starting_structure": "a calculated one from the Materials Project"}, "values": {"unscreened_plasma_energy_of_free_electrons_eV": 4.07, "least_unscreened_plasma_energy_over_polarisations_eV": 3.05, "polarisation_of_plasmon_and_onset": "along b", "lowest_plasmon_eV": 14.32, "interband_onset_eV": null, "reflectance_percent": {"450 nm": 54, "550 nm": 57, "633 nm": 59, "650 nm": 59}, "permittivity_at_633_nm": {"ε1": -4.6, "ε2": 21}, "interband_ε2": {"0.5 eV": 46, "0.75 eV": 57, "1 eV": 34, "1.25 eV": 33, "1.5 eV": 28, "2 eV": 20, "3 eV": 13, "5 eV": 4.5}, "plasmonic_quality_−ε1/ε2_at_633_nm": 0.22, "colour_CIELAB": {"L*": 80, "a*": 1, "b*": 4, "C*": 4}, "sunlight_absorbed_by_an_opaque_piece_percent": 39, "daylight_through_a_10_nm_film_percent": 24, "width_of_hyperbolic_range_eV": 0.0, "absorption_of_a_small_sphere_in_water_um2_per_um3": {"400 to 700 nm": 17, "700 to 1350 nm": 4.8}, "mean_interband_ε2_from_800_to_2500_nm": 41}, "ground_state": {"method": "r²SCAN", "program": "dft", "energy_above_hull_meV_per_atom": 0, "magnetic_order": "none"}, "notes_on_the_results": {"notes": ["The free electrons' plasma energy is 4.07 eV (4.3 along a, 4.7 along b and 3.0 along c). The plasmon is given for light polarised along b, where the crystal conducts best. That polarisation's ε₁ first rises through zero at 6.18 eV, but with an ε₂ of 3.6 that is too damped to count as a plasmon. With such a loss a zero counts only if its width is under a fifth of its energy, and this one's width is more than that energy. The lowest zero that is sharp, or has little loss, is the plasmon at 14.32 eV.", "Up to 8 eV, the mean ε₂ of the transitions between bands has a local peak of 60 at 0.7 eV. For light polarised along b, the ε₂ of the transitions between bands is already over 1 at 0.3 eV, the lowest energy that is looked at, so no onset is given. A clear window, in which it stays under 1 just above the plasmon, is looked for only where the plasmon lies under 5 eV.", "At 633 nm, depending on the polarisation, it reflects 60% along a, 61% along b and 56% along c, a contrast of 4 points by the unrounded values.", "The absorption of a small sphere of it in water has no strong, clear peak between 0.5 and 5 eV, but rises to 109 μm² per μm³ by 5 eV. The sphere's plasmon needs ε₁ near −3.5 and a small ε₂.", "From 6.19 eV to 7.20 eV, ε₁ is negative for one polarisation and positive for another, and that is the widest of several such stretches. But to count as hyperbolic it has to be larger in size than ε₂ in both, and no such range is 0.05 eV wide. Within that stretch it comes nearest at 7.00 eV, where ε is −0.36 + 3.5i along a, 0.68 + 4.5i along b and −1.6 + 3.0i along c."]}, "run_times": {"this_property": ["r²SCAN single point with independent-particle optics (8 atoms, 384 k-points, 84 empty bands): 25 min on 4 vCPUs (AMD EPYC)."]}}